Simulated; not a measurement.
{"formula": "BaPd4BiP2", "space_group": "P4/mmm", "property": "orbital make-up of the electronic states", "method": {"name": "r²SCAN, with Löwdin's projections of the states", "program": "our DFT code", "known_error": "In our tests on 61 crystals, our DFT code and VASP agreed within 0.05 eV on a centre and 1 point on a share nine times in ten, but another choice of orbitals often changes a share by 10 to 60% of itself, and typically moves a centre by 0.1 eV, or by 0.3 for an early metal's d and 0.7 for a metal's p."}, "notes": ["Our DFT code projects the states on free atoms' orbitals, made orthogonal by Löwdin's method, and our own script averages over energy, so counts and shares are approximate.", "A shell's centre is the mean energy of the middle 80% of its filled states, over all its element's atoms, and its marks are the means around their 10% and 90% points. Its count includes its share of the bonds, so a formally empty shell has one too.", "Energies are from the Fermi level, and states are counted down to −12 eV, or −17 for Ba 5p, Bi 6s, Bi 6p and P 3p. A shell may have gaps between its marks, so its centre is a mean and needn't be a level. Weight in a distant band can pull a mark far out, and the centre too.", "Densities of states are of both spins, and are converged to about 5%, except beside narrow peaks and in dips. Those at the Fermi level are averaged over about 0.1 eV, so beside a steep edge they take in its tail.", "The rest of the states lies in shells that aren't named, such as most elements' outer s, or in no orbital, as between the atoms. Most metals' empty p shells aren't projected on, so their neighbours' counts and shares take in part of that weight.", "The empty d shell of Ba is projected on for the shares, and not for the counts.", "The d shell of Ba is wide enough to take in part of the neighbours' states, so its weight at the Fermi level can be too high.", "These states are calculated without spin–orbit coupling, which would split Ba 5p and Bi 6p."], "structure": {"cell": {"a": 4.171, "c": 9.846}, "sites": [["Ba", "1a", 0, 0, 0], ["Pd", "4i", 0, 0.5, 0.3016], ["Bi", "1b", 0, 0, 0.5], ["P", "2h", 0.5, 0.5, 0.1922]], "relaxed_in": "r²SCAN", "starting_structure": "a calculated one from the Alexandria database"}, "values": {"filled_shells": {"Ba 5p": {"electrons_per_atom": 6.0, "centre_eV": -13.91, "lower_mark_eV": -14.2, "upper_mark_eV": -13.3}, "Pd 4d": {"electrons_per_atom": 9.3, "centre_eV": -3.45, "lower_mark_eV": -5.4, "upper_mark_eV": -1.7}, "Bi 6s": {"electrons_per_atom": 1.8, "centre_eV": -11.17, "lower_mark_eV": -12.2, "upper_mark_eV": -3.6}, "Bi 6p": {"electrons_per_atom": 3.1, "centre_eV": -3.65, "lower_mark_eV": -5.5, "upper_mark_eV": -0.7}, "P 3p": {"electrons_per_atom": 3.9, "centre_eV": -3.67, "lower_mark_eV": -5.8, "upper_mark_eV": -0.6}}, "states_at_the_fermi_level_per_eV_per_atom": 0.56, "mean_states_per_eV_per_atom_in_ranges_from_the_fermi_level": {"−1.5 to 0 eV": 0.55, "−0.3 to 0 eV": 0.6, "0 to 0.3 eV": 0.53, "0 to 1.5 eV": 0.48}, "shares_at_the_fermi_level_percent": {"Pd 4d": 41, "P 3p": 29, "Bi 6p": 13, "Ba 5d": 8, "Bi 6s": 1, "the rest": 9}, "states_at_the_fermi_level_per_eV_per_atom_of_its_element": {"Ba 5d": 0.35, "Pd 4d": 0.45, "Bi 6s": 0.031, "Bi 6p": 0.59, "P 3p": 0.65}}, "ground_state": {"method": "r²SCAN", "program": "our DFT code", "energy_above_hull_meV_per_atom": 80, "magnetic_order": "none"}, "notes_on_the_results": {"notes": ["Within 1.5 eV of the Fermi level the density of states, per eV and atom and averaged over about 0.1 eV, is highest (0.74) at −0.35 eV. It stays above half of that from −1.68 to +1.13 eV, which reaches beyond those 1.5 eV. Within 1.5 eV of the Fermi level it is lowest (0.29) at the upper end of that range."]}, "run_times": {"this_property": ["Our DFT code, r²SCAN single point with density of states, 2 runs (8 atoms, 324 k-points, 1,792-point k-mesh for the density of states): 13 to 14 s each on 16 vCPUs (AMD EPYC).", "Of these, the runs added for the analysis of the shells (methods run: r²SCAN) used 3.7 vCPU-minutes.", "Of these, the runs added for the analysis of the Fermi level (methods run: r²SCAN) used 3.5 vCPU-minutes.", "A calculation may also rest on runs that weren't added for it."]}}